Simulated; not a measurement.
{"formula": "MgAgZn", "space_group": "Imma", "property": "plasma frequency and Fermi velocity", "method": {"name": "r²SCAN", "program": "The DFT code and BoltzTraP2 26.3.1", "known_error": "In our tests on 28 metals, its plasma frequencies missed the measured ones by 13% in the median and were mostly too high, most of all in the magnets Fe and FeSn, at 1.7 and 2.6 times the measured."}, "notes": ["BoltzTraP2 interpolated the bands from 2197 irreducible k-points. The sums over the Fermi surface are at 300 K, without spin–orbit coupling. The plasma frequency is Drude's, unscreened. All electrons are taken to have one mean free path λ, which isn't calculated. Correlations that make electrons heavier are left out."], "caution": "The crystal's structure or ground state is in some doubt; see the notes after the results.", "structure": {"cell": {"a": 5.142, "b": 5.462, "c": 7.43}, "sites": [["Mg", "4e", 0, 0.25, 0.6227], ["Ag", "4a", 0, 0, 0], ["Zn", "4c", 0.25, 0.25, 0.25]], "relaxed_in": "r²SCAN", "starting_structure": "a calculated one from the Alexandria database"}, "values": {"plasma_frequency_eV": 6.51, "rms_fermi_velocity_1e5_m_per_s": 10.4, "resistivity_times_mean_free_path_1e-16_ohm_m2": 13.1, "lowest_plasma_frequency_eV": 5.93, "highest_plasma_frequency_eV": 6.95, "resistivity_times_mean_free_path_along_best_axis_1e-16_ohm_m2": 11.4, "resistivity_times_mean_free_path_along_worst_axis_1e-16_ohm_m2": 15.6}, "ground_state": {"method": "r²SCAN", "program": "dft", "energy_above_hull_meV_per_atom": 0, "magnetic_order": "none"}, "notes_on_the_results": {"notes": ["The plasma frequency is 6.95 eV along a, 6.61 along c and 5.93 along b, with a root mean square of 6.51. On their own k-mesh, these sums have 0.26 states per eV and atom at the Fermi level.", "The resistivity times λ is 11.4 × 10⁻¹⁶ Ω m² along a, 13.0 along c and 15.6 along b, with a harmonic mean of 13.1.", "The remaining notes are on the crystal's structure and ground state.", "Learned potentials relaxed some other structures of this formula and put them higher, and DFT didn't calculate them, so one may still be lower."]}, "run_times": {"this_property": ["r²SCAN single point with band energies, 2 runs (6 atoms, 432 k-points): 12 s (bands at 125 k-points) and 19 s (bands at 298 k-points) on 4 vCPUs (AMD EPYC).", "r²SCAN single point with band energies, 6 runs (6 atoms, 432 k-points): from 8 s (bands at 320 k-points) to 12 s (bands at 1,098 k-points) on 16 vCPUs (AMD EPYC), summing to 61 s.", "BoltzTraP2, band interpolation and Boltzmann transport, 4 runs (6 atoms): from 9 s (4 bands, 125 irreducible k-points) to 28 s (4 bands, 2,197 irreducible k-points) on 4 vCPUs (Intel Xeon), summing to 57 s.", "Together these used 22 vCPU-minutes."]}}